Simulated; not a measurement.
{"material": "amorphous Si₆₁Sr₃₉ oxide", "nominal_atomic_percent": {"O": 61.69, "Si": 23.37, "Sr": 14.94}, "how_its_cells_were_made": "The learned potential PET-MAD-S 1.6 cooled 6 melts of about 100 atoms (starting temperature 3600 to 4100 K) at 79 to 91 K/ps, with its pressure corrected to DFT's, to 45% of their starting temperature, and then to 300 K in a few ps. VASP, in r²SCAN+rVV10 without spin, then relaxed each glass's atoms and volume at 0 K. Springs kept the hot anions from pairing. So fast a quench leaves more disorder than a real glass has, and the composition may really crystallise or unmix.", "cell": "Number 3 of 6. One cell's values scatter about the glass's.", "atoms_in_the_cell": {"O": 61, "Si": 23, "Sr": 15}, "structure": {"method": "A learned potential's quench, last relaxed in r²SCAN+rVV10 by our DFT code.", "cubic_cell_side_angstrom": 11.263, "positions_angstrom": {"O": [[5.06, 0.41, 4.87], [4.14, 2.02, 2.99], [4.63, 4.42, 1.39], [3.33, 0.6, 8.72], [6.77, 7.92, 3.72], [1.43, 9.22, 1.39], [11.22, 5.43, 1.47], [3.43, 2.95, 7.39], [6.91, 5.79, 6.33], [11.15, 0.71, 5.04], [8.36, 10.79, 10.09], [0.13, 3.54, 3.29], [9.29, 8.08, 9.25], [2.53, 0.8, 4.91], [1.47, 4.71, 7.7], [8.79, 8.79, 5.41], [2.38, 4.53, 5.33], [10.92, 3.08, 0.62], [6.05, 7.61, 9.91], [1.41, 10.3, 6.6], [1.03, 8.94, 9.94], [4.28, 2.79, 10.78], [3.97, 5.49, 7.27], [10.63, 3.49, 8.66], [9.51, 5.76, 10.56], [2.24, 4.33, 0.74], [1.78, 2.73, 9.4], [8.22, 5.16, 8.36], [4.14, 8.52, 8.48], [1.74, 6.96, 0.29], [9.98, 0.77, 1.54], [5.68, 6.79, 1.22], [10.54, 8.0, 0.37], [6.62, 1.3, 8.85], [1.23, 0.92, 0.76], [0.3, 9.02, 4.71], [8.01, 7.52, 0.36], [7.1, 3.19, 7.12], [10.12, 6.89, 4.22], [5.93, 10.16, 9.28], [7.22, 1.76, 3.82], [2.97, 8.62, 5.32], [0.77, 5.18, 10.07], [3.87, 5.34, 10.19], [3.92, 6.24, 3.13], [9.01, 3.98, 2.26], [1.28, 1.51, 7.18], [6.23, 8.98, 6.07], [9.21, 4.28, 5.95], [6.35, 4.98, 3.13], [3.46, 10.77, 2.79], [10.54, 1.26, 10.16], [7.25, 10.48, 4.06], [7.25, 0.69, 6.27], [9.06, 1.55, 7.99], [6.32, 0.53, 0.2], [4.28, 9.24, 11.17], [0.97, 7.59, 6.83], [8.55, 3.19, 10.1], [9.69, 9.27, 2.96], [6.98, 5.25, 10.67]], "Si": [[8.4, 4.81, 9.92], [10.06, 8.48, 4.3], [3.74, 4.2, 0.02], [1.47, 8.77, 5.87], [11.03, 1.45, 0.52], [7.23, 8.99, 4.79], [9.7, 2.33, 9.29], [7.49, 1.65, 7.54], [2.51, 1.83, 8.22], [6.67, 0.59, 4.72], [0.85, 3.98, 9.01], [1.13, 5.46, 0.37], [2.88, 4.43, 6.82], [5.16, 5.64, 2.33], [7.9, 4.63, 6.77], [6.6, 6.79, 11.17], [9.41, 7.4, 10.68], [3.79, 0.68, 3.8], [6.85, 0.07, 10.01], [10.58, 3.97, 1.96], [0.88, 8.41, 0.17], [1.22, 0.53, 5.87], [4.97, 8.92, 9.78]], "Sr": [[8.34, 6.29, 2.81], [8.23, 10.39, 1.46], [7.48, 7.78, 7.72], [9.52, 2.38, 4.36], [4.85, 6.83, 5.35], [6.42, 2.72, 1.79], [3.59, 8.5, 2.13], [4.23, 10.31, 6.91], [5.29, 3.96, 8.78], [0.56, 10.83, 2.83], [2.59, 3.79, 3.15], [0.08, 5.49, 5.62], [10.55, 10.18, 8.9], [2.36, 7.02, 8.84], [3.53, 0.45, 0.12]]}}, "density": {"method": "The volume that VASP's r²SCAN+rVV10 gave after the learned potential's quench.", "known_error": "It was 4% from the measured density (root mean square) in 45 oxide glasses and dense films.", "g_per_cm3": 3.41}, "thermal_conductivity": {"method": "Calculated by the harmonic theory of Allen and Feldman, in r²SCAN+rVV10 without spin, by our plane-wave PAW DFT code. That relaxed the cell's atoms again at its volume, to 0.003 eV/Å, and found its force constants by perturbation theory, at 500 eV and Γ. They were interpolated to 4×4×4 wavevectors, with the long-ranged forces of the Born charges. A mode's diffusivity sums its couplings to the others by the heat flux, and we gave that sum's delta function a Gaussian's standard deviation of 1.3 meV, which is four spacings of the lower half of the modes. The modes have Bose–Einstein statistics, and the structure is frozen at every temperature. Anharmonicity, the long free paths of sound waves, any electrons' heat and a film's interfaces are left out.", "known_error": "It usually reads low, and it failed its check on films. For about 55 bulk oxide glasses at room temperature, it gave a median 0.8 of the measured value, and 0.65 to 1.1 for eight in ten. About a quarter of those were measured as diffusivities, which we multiplied by our own heat capacities. For 19 oxide and nitride films the median was 0.8 too, but that range was 0.5 to 1.6, and it predicted the changes between one laboratory's films no better than assuming none. In–Zn and In–Ga–Zn oxides read 0.45 to 0.75, and no oxide of Hf or Zr could be checked. Other temperatures are nearly unchecked, and the cold values can be much lower still, as Si₃N₄'s was at 100 K.", "cautions": ["Some of these results are doubtful; see the notes after them."], "at_300_k_w_per_m_k": 0.609, "along_x_y_and_z_at_300_k_w_per_m_k": [0.631, 0.631, 0.564], "by_temperature_w_per_m_k": {"100 K": 0.376, "150 K": 0.471, "200 K": 0.532, "250 K": 0.575, "300 K": 0.609, "400 K": 0.655, "500 K": 0.686, "600 K": 0.706}, "notes_on_the_results": {"cautions": ["In this cell, some interpolated modes away from Γ are imaginary, and are left out."]}}, "dielectric_response": {"method": "Perturbation theory in r²SCAN+rVV10 by our DFT code, on a shifted 2×2×2 mesh, with the ions' part from the harmonic modes at Γ. One soft mode can dominate that part in a cell.", "known_error": "These weren't themselves checked against measurements. In 356 oxide cells both constants were a median 2% above those of a method in VASP, whose static constant erred by about 25% against measured oxides. That one was 1.6 to 1.8 times too high for five of nine films with much La or Zr, and only 0.4 to 0.6 of the four highest measured constants, those of Nb₂O₅, SrTa₂O₆, LaLuO₃ and a bismuth borate.", "electronic_dielectric_constant": 2.62, "static_dielectric_constant": 10.5, "mean_born_charges_e": {"O": -1.75, "Si": 3.06, "Sr": 2.44}}, "run_times": ["r²SCAN+rVV10 relaxation, perturbation theory with a field and Allen–Feldman sums in our DFT code (99 atoms): 377 s on 16 vCPUs (AMD EPYC)."]}